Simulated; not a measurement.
{"formula": "Bi2WO6", "space_group": "Pca2_1", "property": "the band gap in LAK, TASK, mTASK or HLE17, semilocal stand-ins for a hybrid", "method": {"name": "a meta-GGA made for gaps, starting from the crystal as relaxed in r²SCAN", "program": "VASP 6.6.1", "settings": {"functional": "TASK"}, "run_in": "TASK", "in_general": "Each meta-GGA is self-consistent on the ground state's structure and magnetic order, without spin–orbit coupling. Against measured gaps, our mean signed errors for s–p semiconductors and for insulators over 4.5 eV were: TASK +0.1 and −0.5 eV, mTASK +0.4 and +0.5, LAK −0.2 and −2.4, HLE17 −0.3 and −1.7, and r²SCAN −0.6 and −2.5. All were low for oxides with empty d shells, and TASK averaged −0.7 in oxides and fluorides. VASP gives the levels, and our own scripts find the band edges. Any check in GPAW calls Libxc through a wrapper of our own for LAK and HLE17, and makes some of its PAW files afresh.", "caveats": ["With Tl, Pb or Bi, TASK's gaps lay 0.9 eV over the measured ones on average in our 15 tests, partly for want of spin–orbit coupling."]}, "notes": ["With Tl, Pb or Bi, TASK's gaps lay 0.9 eV over the measured ones on average in our 15 tests, partly for want of spin–orbit coupling."], "values": {"band_gap_in_TASK_in_eV": 2.93, "excess_of_the_least_direct_gap_over_the_band_gap_in_TASK_in_eV": 0}, "structure": {"cell": {"a": 5.48, "b": 16.569, "c": 5.5}, "sites": [["Bi", "4a", 0.0228, 0.0768, 0], ["Bi", "4a", 0.0242, 0.5768, 0.4917], ["W", "4a", -0.0042, 0.7503, 0.0297], ["O", "4a", 0.0701, 0.1422, 0.6092], ["O", "4a", 0.0755, 0.643, 0.0977], ["O", "4a", 0.2149, 0.7694, 0.7952], ["O", "4a", 0.2283, 0.2688, 0.8498], ["O", "4a", 0.2356, 1.0003, 0.2863], ["O", "4a", 0.2352, 0.5005, 0.7766]], "relaxed_in": "r²SCAN", "starting_structure": "a measured one from the Crystallography Open Database"}, "notes_on_the_results": {"notes": ["Band gap in TASK, by VASP, on the structure that r²SCAN gave: 2.93 eV, direct, at Γ.", "Band gap in r²SCAN itself, by our DFT code in the ground state: 2.57 eV, direct, at Γ."]}, "run_times": {"this_calculation": ["VASP, TASK ground state and band-edge search (36 atoms, 18 k-points): 43 min on 16 vCPUs (Intel Xeon)."]}}